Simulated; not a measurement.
{"material": "amorphous Ge₂₄As₁₀Te₄₂Se₂₄", "nominal_atomic_percent": {"As": 10.0, "Ge": 24.0, "Se": 24.0, "Te": 42.0}, "how_its_cells_were_made": "A learned potential (a NEP) cooled 6 melts of about 100 atoms (starting temperature 1200 K) at 0.7 K/ps, under 0.3 GPa, and another, PET-MAD, annealed them. VASP, in r²SCAN+rVV10 without spin, then relaxed each glass's atoms and volume at 0 K. The melts were cooled under a load, which was chosen to bring six trial glasses near their measured densities. So fast a quench leaves more disorder than a real glass has, and the composition may really crystallise or unmix.", "cell": "Number 1 of 6. One cell's values scatter about the glass's.", "atoms_in_the_cell": {"As": 10, "Ge": 24, "Se": 24, "Te": 42}, "structure": {"method": "A learned potential's quench, last relaxed in r²SCAN+rVV10 by our DFT code.", "cubic_cell_side_angstrom": 14.787, "positions_angstrom": {"As": [[14.31, 6.88, 7.07], [13.42, 6.52, 4.72], [0.81, 14.11, 4.32], [1.31, 0.65, 6.39], [2.23, 9.38, 12.39], [3.81, 0.29, 6.29], [8.51, 13.22, 12.43], [3.83, 9.11, 1.78], [13.68, 1.01, 11.46], [11.92, 8.51, 4.79]], "Ge": [[8.47, 10.9, 7.12], [10.9, 0.92, 7.66], [3.41, 2.01, 3.12], [7.14, 9.86, 3.01], [9.15, 0.41, 1.2], [2.6, 5.77, 1.32], [11.41, 12.3, 14.24], [6.13, 11.1, 6.12], [12.29, 11.42, 7.51], [0.29, 11.03, 14.71], [13.0, 3.41, 8.7], [0.04, 12.54, 12.74], [7.39, 2.52, 6.36], [7.35, 14.1, 8.57], [10.57, 8.16, 2.69], [4.01, 2.52, 14.26], [0.7, 1.62, 1.19], [6.52, 14.36, 13.51], [0.37, 3.31, 14.19], [9.47, 8.72, 7.79], [7.74, 6.6, 10.63], [4.15, 7.77, 9.93], [8.18, 3.05, 9.26], [12.31, 0.43, 3.06]], "Se": [[4.07, 6.8, 7.74], [3.51, 7.56, 14.78], [8.64, 12.17, 9.16], [12.55, 12.1, 12.14], [0.75, 0.04, 12.74], [0.92, 2.47, 3.38], [10.32, 7.28, 6.09], [13.19, 13.93, 4.85], [0.15, 8.96, 13.54], [8.36, 0.8, 10.13], [9.53, 3.22, 7.24], [13.6, 0.17, 1.06], [6.06, 3.32, 8.18], [10.4, 13.84, 2.67], [6.02, 9.72, 0.91], [6.37, 11.93, 3.9], [9.43, 10.28, 2.56], [4.45, 4.22, 1.12], [11.38, 2.1, 9.84], [4.82, 9.2, 5.96], [1.89, 7.65, 10.74], [3.79, 14.43, 4.01], [7.8, 7.07, 8.3], [5.11, 13.77, 9.3]], "Te": [[0.88, 4.66, 6.79], [4.04, 12.5, 7.26], [6.28, 2.16, 13.01], [12.38, 6.03, 8.95], [0.37, 2.62, 9.89], [8.97, 11.34, 14.22], [2.78, 4.81, 8.76], [6.73, 14.27, 1.31], [11.48, 9.59, 9.27], [4.16, 3.56, 5.31], [9.21, 4.5, 11.15], [12.85, 2.84, 13.14], [12.97, 13.64, 8.82], [5.31, 10.1, 9.68], [0.09, 5.58, 0.57], [6.64, 3.45, 4.09], [10.28, 0.03, 13.58], [2.69, 11.39, 0.88], [5.34, 5.98, 11.4], [10.66, 5.94, 14.24], [2.34, 3.35, 12.47], [6.79, 7.78, 4.51], [12.95, 11.34, 1.43], [2.59, 6.31, 3.86], [0.49, 8.08, 3.66], [9.74, 2.91, 1.32], [8.23, 7.21, 14.44], [13.55, 6.44, 11.29], [5.9, 10.74, 12.31], [4.4, 13.09, 12.72], [11.3, 2.79, 3.71], [1.5, 11.46, 10.9], [12.98, 2.21, 6.41], [7.51, 14.73, 6.05], [8.61, 8.6, 11.98], [8.74, 6.33, 2.76], [10.45, 11.82, 5.69], [11.96, 8.2, 0.44], [1.47, 11.62, 4.91], [14.53, 10.27, 6.74], [0.88, 13.73, 8.35], [2.99, 0.36, 0.65]]}}, "density": {"method": "The volume that VASP's r²SCAN+rVV10 gave after the learned potential's quench.", "known_error": "It was about 4% under the measured density in 32 chalcogenide glasses and films.", "g_per_cm3": 5.01}, "thermal_conductivity": {"method": "Calculated by the harmonic theory of Allen and Feldman, in r²SCAN+rVV10 without spin, by our plane-wave PAW DFT code. That relaxed the cell's atoms again at its volume, to 0.003 eV/Å, and found its force constants by perturbation theory, at 300 eV and Γ. They were interpolated to 4×4×4 wavevectors. The long-ranged forces of the Born charges are left out in this cell, where the filled and empty levels at that k-point, which may be a defect's, lie within 0.5 eV, and the levels there are smeared by 0.05 eV. A mode's diffusivity sums its couplings to the others by the heat flux, and we gave that sum's delta function a Gaussian's standard deviation of 0.33 meV, which is four spacings of the lower half of the modes. The modes have Bose–Einstein statistics, and the structure is frozen at every temperature. Anharmonicity, the long free paths of sound waves, any electrons' heat and a film's interfaces are left out.", "known_error": "It usually reads low, and it failed its check on changes. For about 35 chalcogenide glasses and films at room temperature, it gave a median of about 0.75 of the measured value, and 0.6 to 1.15 for eight in ten. Most bulk selenides read about 0.7, as did Ge₂Sb₂Te₅, the best-measured film, while one laboratory's films and two Te-rich glasses mostly read high. It followed the changes among bulk Ge–Ga–Se glasses, but among like tellurides it did worse than assuming none. Other temperatures are unchecked, and many such glasses soften or crystallise below 600 K.", "at_300_k_w_per_m_k": 0.135, "along_x_y_and_z_at_300_k_w_per_m_k": [0.142, 0.14, 0.124], "by_temperature_w_per_m_k": {"100 K": 0.126, "150 K": 0.132, "200 K": 0.134, "250 K": 0.135, "300 K": 0.135, "400 K": 0.136, "500 K": 0.136, "600 K": 0.136}}, "run_times": ["r²SCAN+rVV10 relaxation, perturbation theory and Allen–Feldman sums in our DFT code (100 atoms): 1,082 s on 16 vCPUs (AMD EPYC)."]}